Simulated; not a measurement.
{"formula": "Hf3Co2Rh", "space_group": "Cmmm", "property": "orbital make-up of the electronic states", "method": {"name": "r²SCAN, with Löwdin's projections of the states", "program": "our DFT code", "known_error": "In our tests on 61 crystals, our DFT code and VASP agreed within 0.05 eV on a centre and 1 point on a share nine times in ten, but another choice of orbitals often changes a share by 10 to 60% of itself, and typically moves a centre by 0.1 eV, or by 0.3 for an early metal's d and 0.7 for a metal's p."}, "notes": ["Our DFT code projects the states on free atoms' orbitals, made orthogonal by Löwdin's method, and our own script averages over energy, so counts and shares are approximate.", "A shell's centre is the mean energy of the middle 80% of its filled states, over all its element's atoms, and its marks are the means around their 10% and 90% points. Its count includes its share of the bonds, so a formally empty shell has one too.", "Energies are from the Fermi level, and states are counted down to −12 eV, or −17 for Hf 5d. A shell may have gaps between its marks, so its centre is a mean and needn't be a level. Weight in a distant band can pull a mark far out, and the centre too.", "Densities of states are of both spins, and are converged to about 5%, except beside narrow peaks and in dips. Those at the Fermi level are averaged over about 0.1 eV, so beside a steep edge they take in its tail.", "The rest of the states lies in shells that aren't named, such as most elements' outer s, or in no orbital, as between the atoms. Most metals' empty p shells aren't projected on, so their neighbours' counts and shares take in part of that weight.", "These states are calculated without spin–orbit coupling, which would split Hf 5d.", "The remaining notes are on the crystal's structure and ground state.", "r²SCAN puts the magnetic metals Cr, Fe and Co too low in energy beside many of their compounds, so one that has been made can seem unstable, most of all where that element is among its competing phases.", "r²SCAN can give a metal moments that are too large, or that the real one lacks, and can choose the wrong order."], "structure": {"cell": {"a": 4.513, "b": 13.558, "c": 3.223}, "sites": [["Hf", "2a", 0, 0, 0], ["Hf", "4i", 0, 0.3298, 0], ["Co", "4j", 0, 0.1657, 0.5], ["Rh", "2c", 0.5, 0, 0.5]], "relaxed_in": "r²SCAN", "starting_structure": "a calculated one from the Alexandria database"}, "values": {"filled_shells": {"Hf 5d": {"electrons_per_atom": 3.1, "centre_eV": -2.79, "lower_mark_eV": -4.8, "upper_mark_eV": -0.7}, "Co 3d": {"electrons_per_atom": 7.7, "centre_eV": -2.6, "lower_mark_eV": -4.1, "upper_mark_eV": -1.5}, "Rh 4d": {"electrons_per_atom": 8.2, "centre_eV": -3.52, "lower_mark_eV": -4.8, "upper_mark_eV": -2.0}}, "states_at_the_fermi_level_per_eV_per_atom": 0.48, "mean_states_per_eV_per_atom_in_ranges_from_the_fermi_level": {"−1.5 to 0 eV": 0.55, "−0.3 to 0 eV": 0.46, "0 to 0.3 eV": 0.51, "0 to 1.5 eV": 0.89}, "shares_at_the_fermi_level_percent": {"Hf 5d": 61, "Co 3d": 12, "Rh 4d": 10, "the rest": 17}, "states_at_the_fermi_level_per_eV_per_atom_of_its_element": {"Hf 5d": 0.59, "Co 3d": 0.17, "Rh 4d": 0.28}}, "ground_state": {"method": "r²SCAN", "program": "our DFT code", "energy_above_hull_meV_per_atom": 18, "magnetic_order": "ferromagnetic"}, "notes_on_the_results": {"notes": ["Within 1.5 eV of the Fermi level the density of states, per eV and atom and averaged over about 0.1 eV, is highest (1.52) at the lower end of that range. Within 1.5 eV of the Fermi level it is lowest (0.41) at −0.65 eV."]}, "run_times": {"this_property": ["Our DFT code, r²SCAN single point with density of states (6 atoms, 704 k-points, 4,500-point k-mesh for the density of states, spin-polarised): 35 s on 16 vCPUs (AMD EPYC)."]}}